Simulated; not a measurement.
{"series": "Competing phases: rutile TiO₂ with 1 Y for Ti in 8 formula units, made neutral, in the lowest arrangement found, stress-free", "what_changes": "what makes it neutral", "about": "These values are gathered from the members' own records, and the series may have further members that aren't given here. A pair of members is compared in the methods that have both. The methods disagree on it if two put it in opposite orders, each by more than any stated margin, and it's otherwise too close to tell if one is within that margin. Signs are counted likewise. A percentage is null where the mean size is within the margin. Agreement between methods doesn't show that they're right.", "quantities": [{"quantity": "the anatase phase's energy over the rutile one's, in meV per formula unit", "methods_and_checks": ["DFT in VASP at 0 K, in small ordered cells, from structures that the learned potential PET-MAD proposed. Each functional has its own relaxations, but for HSE06, which is on the r²SCAN+rVV10 structures. Of the checks against measurements that bear on such cells, r²SCAN+rVV10 passed none and missed 1, as the members' records say. A doped cell is one arrangement in one shape of cell, either of which can decide the sign of a change. Every method here puts undoped anatase, brookite and α-PbO₂-type TiO₂ below rutile, though all three are measured to lie above it."], "members": [{"member": "1 Cl for O", "r²SCAN+rVV10": 123.7, "PBEsol": 65.9, "LDA": 76.6, "HSE06": 70.7}, {"member": "1 F for O", "r²SCAN+rVV10": -27.2, "PBEsol": -78.0, "LDA": -58.0, "HSE06": -109.9}, {"member": "1 P for Ti", "note": "As the cell repeats, its added Y and P atoms form endless rows of sites under 4.7 Å apart. The anatase cell is partly rebuilt, since its framework has 1 bond that the ideal phase lacks.", "r²SCAN+rVV10": -15.8, "PBEsol": -62.1, "LDA": -63.9, "HSE06": -60.2}, {"member": "1 Sb for Ti", "note": "As the cell repeats, its added Sb and Y atoms form endless sheets of sites under 4.7 Å apart.", "r²SCAN+rVV10": 34.5, "PBEsol": -18.7, "LDA": 7.5, "HSE06": -53.9}, {"member": "1 Ta for Ti", "note": "As the cell repeats, its added Y and Ta atoms form endless rows of sites under 4.7 Å apart.", "r²SCAN+rVV10": -10.4, "PBEsol": -66.6, "LDA": -39.2, "HSE06": -100.0}, {"member": "1 V for Ti", "note": "As the cell repeats, its added Y and V atoms form endless rows of sites under 4.7 Å apart. The functionals end in different forms of the rutile cell, whose framework's bonds number 47 in r²SCAN+rVV10, 44 in PBEsol and 47 in the LDA.", "r²SCAN+rVV10": -9.2, "PBEsol": -59.6, "LDA": -42.5, "HSE06": -87.7}, {"member": "1 interstitial H", "r²SCAN+rVV10": 4.8, "PBEsol": -45.5, "LDA": -23.9, "HSE06": -73.6}, {"member": "1 interstitial Li", "note": "As the cell repeats, its added Y and Li atoms form endless rows of sites under 4.7 Å apart.", "r²SCAN+rVV10": -30.0, "PBEsol": -73.0, "LDA": -60.8, "HSE06": -100.4}], "agreement": {"margin": 1.5, "all methods": {"on_each_member's_sign": {"agree": 6, "disagree": 2}, "on_each_pair's_order": {"agree": 20, "disagree": 7, "too_close_to_tell": 1}}, "PBEsol against r²SCAN+rVV10": {"on_each_member's_sign": {"agree": 6, "disagree": 2}, "on_each_pair's_order": {"agree": 25, "disagree": 2, "too_close_to_tell": 1}, "mean_difference": -51.0, "mean_absolute_difference_as_percent_of_the_mean_size": 159.6, "mean_absolute_difference_in_changes_between_members_as_percent_of_their_mean_size": 11.2}, "LDA against r²SCAN+rVV10": {"on_each_member's_sign": {"agree": 7, "disagree": 1}, "on_each_pair's_order": {"agree": 25, "disagree": 2, "too_close_to_tell": 1}, "mean_difference": -34.3, "mean_absolute_difference_as_percent_of_the_mean_size": 107.4, "mean_absolute_difference_in_changes_between_members_as_percent_of_their_mean_size": 17.5}, "HSE06 against r²SCAN+rVV10": {"on_each_member's_sign": {"agree": 6, "disagree": 2}, "on_each_pair's_order": {"agree": 22, "disagree": 4, "too_close_to_tell": 2}, "mean_difference": -73.2, "mean_absolute_difference_as_percent_of_the_mean_size": 229.0, "mean_absolute_difference_in_changes_between_members_as_percent_of_their_mean_size": 36.6}}}, {"quantity": "the α-PbO₂-type phase's energy over the rutile one's, in meV per formula unit", "methods_and_checks": ["DFT in VASP at 0 K, in small ordered cells, from structures that the learned potential PET-MAD proposed. Each functional has its own relaxations, but for HSE06, which is on the r²SCAN+rVV10 structures. Of the checks against measurements that bear on such cells, r²SCAN+rVV10 passed none and missed 1, as the members' records say. A doped cell is one arrangement in one shape of cell, either of which can decide the sign of a change. Every method here puts undoped anatase, brookite and α-PbO₂-type TiO₂ below rutile, though all three are measured to lie above it."], "members": [{"member": "1 Cl for O", "note": "The α-PbO₂-type cell is partly rebuilt, since its framework has 3 bonds that the ideal phase lacks. The functionals end in different forms of the α-PbO₂-type cell, whose framework's bonds number 47 in r²SCAN+rVV10, 46 in PBEsol and 49 in the LDA.", "r²SCAN+rVV10": 16.4, "PBEsol": 21.6, "LDA": 0.2, "HSE06": 54.5}, {"member": "1 F for O", "note": "The α-PbO₂-type cell is partly rebuilt, since its framework has 1 bond that the ideal phase lacks.", "r²SCAN+rVV10": -43.9, "PBEsol": -28.0, "LDA": -46.8, "HSE06": -11.6}, {"member": "1 P for Ti", "note": "As the cell repeats, its added Y and P atoms form endless rows of sites under 4.7 Å apart. The α-PbO₂-type cell ends in another form in PBEsol than in r²SCAN+rVV10 and the LDA, so their values are for different structures, in which some distances differ by about 1.2 Å or more, even at one volume. The α-PbO₂-type cell is partly rebuilt, since in r²SCAN+rVV10 and the LDA its framework has 2 bonds that the ideal phase lacks. The α-PbO₂-type cell is partly rebuilt, since in PBEsol its framework has 4 bonds that the ideal phase lacks. HSE06's energy for the α-PbO₂-type cell isn't for the form that r²SCAN+rVV10 kept, but for another of that functional's relaxed forms, which HSE06 puts 8 meV per formula unit lower. ", "r²SCAN+rVV10": -66.9, "PBEsol": -52.6, "LDA": -72.0, "HSE06": -39.1}, {"member": "1 Sb for Ti", "note": "As the cell repeats, its added Sb and Y atoms form endless sheets of sites under 4.7 Å apart.", "r²SCAN+rVV10": -68.0, "PBEsol": -56.4, "LDA": -73.7, "HSE06": -39.5}, {"member": "1 Ta for Ti", "note": "As the cell repeats, its added Y and Ta atoms form endless rows of sites under 4.7 Å apart. The α-PbO₂-type cell is partly rebuilt, since its framework has 4 bonds that the ideal phase lacks.", "r²SCAN+rVV10": -94.0, "PBEsol": -79.7, "LDA": -122.5, "HSE06": -43.5}, {"member": "1 V for Ti", "note": "As the cell repeats, its added Y and V atoms form endless rows of sites under 4.7 Å apart. The functionals end in different forms of the rutile cell, whose framework's bonds number 47 in r²SCAN+rVV10, 44 in PBEsol and 47 in the LDA. The α-PbO₂-type cell is partly rebuilt, since its framework has 1 bond that the ideal phase lacks.", "r²SCAN+rVV10": -74.2, "PBEsol": -54.8, "LDA": -83.6, "HSE06": -26.3}], "agreement": {"margin": 1.5, "all methods": {"on_each_member's_sign": {"agree": 5, "disagree": 0, "too_close_to_tell": 1}, "on_each_pair's_order": {"agree": 12, "disagree": 2, "too_close_to_tell": 1}}, "PBEsol against r²SCAN+rVV10": {"on_each_member's_sign": {"agree": 6, "disagree": 0}, "on_each_pair's_order": {"agree": 13, "disagree": 1, "too_close_to_tell": 1}, "mean_difference": 13.5, "mean_absolute_difference_as_percent_of_the_mean_size": 22.2, "mean_absolute_difference_in_changes_between_members_as_percent_of_their_mean_size": 13.0}, "LDA against r²SCAN+rVV10": {"on_each_member's_sign": {"agree": 5, "disagree": 0, "too_close_to_tell": 1}, "on_each_pair's_order": {"agree": 14, "disagree": 0, "too_close_to_tell": 1}, "mean_difference": -11.3, "mean_absolute_difference_as_percent_of_the_mean_size": 18.7, "mean_absolute_difference_in_changes_between_members_as_percent_of_their_mean_size": 25.6}, "HSE06 against r²SCAN+rVV10": {"on_each_member's_sign": {"agree": 6, "disagree": 0}, "on_each_pair's_order": {"agree": 12, "disagree": 2, "too_close_to_tell": 1}, "mean_difference": 37.5, "mean_absolute_difference_as_percent_of_the_mean_size": 61.9, "mean_absolute_difference_in_changes_between_members_as_percent_of_their_mean_size": 27.6}}}]}